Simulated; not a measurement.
{"material": "amorphous La₅₅Si₄₅ oxide", "nominal_atomic_percent": {"La": 20.18, "O": 63.3, "Si": 16.51}, "how_its_cells_were_made": "The learned potential PET-MAD-S 1.6 cooled 6 melts of about 99 atoms (starting temperature 3600 to 4100 K) at 80 to 91 K/ps, with its pressure corrected to DFT's, to 45% of their starting temperature, and then to 300 K in a few ps. VASP, in r²SCAN+rVV10 without spin, then relaxed each glass's atoms and volume at 0 K. Springs kept the hot anions from pairing. So fast a quench leaves more disorder than a real glass has, and the composition may really crystallise or unmix.", "cell": "Number 4 of 6. One cell's values scatter about the glass's.", "atoms_in_the_cell": {"La": 20, "O": 62, "Si": 16}, "structure": {"method": "A learned potential's quench, last relaxed in r²SCAN+rVV10 by our DFT code.", "cubic_cell_side_angstrom": 11.278, "positions_angstrom": {"La": [[6.99, 4.53, 10.96], [8.58, 8.69, 1.4], [1.12, 7.45, 2.35], [2.11, 0.32, 5.61], [4.2, 6.91, 3.98], [7.07, 2.49, 3.32], [2.53, 4.39, 7.18], [3.42, 3.97, 1.65], [1.61, 8.35, 9.08], [8.47, 1.04, 11.19], [10.42, 10.41, 7.29], [1.09, 0.45, 1.58], [7.72, 8.49, 5.42], [9.9, 4.81, 5.12], [6.31, 0.84, 7.28], [11.15, 3.01, 9.46], [4.41, 9.01, 6.95], [2.75, 0.51, 9.09], [6.38, 5.14, 6.58], [9.65, 6.65, 8.54]], "O": [[2.67, 5.78, 2.72], [9.23, 9.26, 3.66], [8.45, 2.76, 9.58], [0.81, 5.43, 9.17], [7.49, 10.77, 1.66], [5.61, 5.37, 2.12], [0.29, 9.67, 2.53], [5.05, 4.89, 8.67], [5.12, 3.26, 0.08], [9.23, 2.58, 4.46], [6.36, 10.03, 6.4], [10.41, 4.56, 2.08], [7.49, 4.84, 3.94], [0.14, 7.67, 7.12], [3.75, 9.35, 9.71], [1.04, 4.34, 0.3], [6.13, 8.87, 8.98], [9.93, 4.09, 7.76], [1.44, 7.04, 11.18], [5.07, 10.56, 2.64], [7.71, 2.86, 1.21], [5.7, 0.75, 0.5], [2.94, 2.56, 5.54], [3.15, 5.17, 10.45], [10.03, 10.55, 0.4], [1.24, 2.82, 2.39], [5.71, 9.31, 0.35], [7.59, 3.06, 7.06], [4.57, 2.84, 3.3], [7.89, 10.8, 9.31], [0.13, 9.9, 5.2], [5.02, 7.02, 10.44], [10.74, 2.27, 0.56], [8.57, 6.26, 6.29], [1.83, 2.6, 8.45], [7.74, 5.11, 8.72], [10.29, 7.08, 1.3], [8.54, 8.71, 7.76], [4.01, 0.13, 7.13], [4.99, 1.42, 9.4], [4.34, 4.68, 5.31], [8.81, 0.25, 5.78], [2.38, 7.28, 5.56], [8.09, 5.84, 1.51], [1.25, 10.47, 10.77], [6.94, 7.43, 3.21], [3.82, 9.62, 4.79], [10.69, 9.15, 9.45], [10.7, 0.55, 9.45], [0.71, 5.29, 6.2], [10.42, 0.43, 3.61], [11.18, 6.9, 4.44], [3.33, 6.8, 8.35], [11.17, 1.35, 6.02], [9.6, 5.12, 10.82], [3.21, 8.68, 2.46], [5.67, 2.41, 5.51], [8.24, 8.17, 10.31], [3.16, 1.51, 0.13], [5.68, 7.27, 5.89], [2.62, 0.0, 3.23], [1.54, 10.29, 7.68]], "Si": [[4.71, 1.77, 10.95], [7.76, 9.19, 9.13], [8.43, 3.69, 8.25], [0.82, 6.92, 5.8], [5.1, 8.67, 10.25], [10.63, 10.05, 3.8], [9.67, 5.64, 1.04], [4.19, 5.99, 9.44], [9.89, 1.21, 5.02], [1.55, 5.57, 10.59], [0.16, 3.45, 1.43], [10.95, 10.47, 10.35], [6.99, 5.87, 2.78], [3.64, 10.02, 3.25], [4.33, 3.07, 4.89], [5.93, 10.64, 1.3]]}}, "density": {"method": "The volume that VASP's r²SCAN+rVV10 gave after the learned potential's quench.", "known_error": "It was 4% from the measured density (root mean square) in 45 oxide glasses and dense films.", "g_per_cm3": 4.88}, "thermal_conductivity": {"method": "Calculated by the harmonic theory of Allen and Feldman, in r²SCAN+rVV10 without spin, by our plane-wave PAW DFT code. That relaxed the cell's atoms again at its volume, to 0.003 eV/Å, and found its force constants by perturbation theory, at 500 eV and Γ. They were interpolated to 4×4×4 wavevectors, with the long-ranged forces of the Born charges. A mode's diffusivity sums its couplings to the others by the heat flux, and we gave that sum's delta function a Gaussian's standard deviation of 1.1 meV, which is four spacings of the lower half of the modes. The modes have Bose–Einstein statistics, and the structure is frozen at every temperature. Anharmonicity, the long free paths of sound waves, any electrons' heat and a film's interfaces are left out.", "known_error": "It usually reads low, and it failed its check on films. For about 55 bulk oxide glasses at room temperature, it gave a median 0.8 of the measured value, and 0.65 to 1.1 for eight in ten. About a quarter of those were measured as diffusivities, which we multiplied by our own heat capacities. For 19 oxide and nitride films the median was 0.8 too, but that range was 0.5 to 1.6, and it predicted the changes between one laboratory's films no better than assuming none. In–Zn and In–Ga–Zn oxides read 0.45 to 0.75, and no oxide of Hf or Zr could be checked. Other temperatures are nearly unchecked, and the cold values can be much lower still, as Si₃N₄'s was at 100 K.", "at_300_k_w_per_m_k": 0.63, "along_x_y_and_z_at_300_k_w_per_m_k": [0.698, 0.628, 0.565], "by_temperature_w_per_m_k": {"100 K": 0.361, "150 K": 0.47, "200 K": 0.543, "250 K": 0.594, "300 K": 0.63, "400 K": 0.677, "500 K": 0.705, "600 K": 0.722}}, "dielectric_response": {"method": "Perturbation theory in r²SCAN+rVV10 by our DFT code, on a shifted 2×2×2 mesh, with the ions' part from the harmonic modes at Γ. One soft mode can dominate that part in a cell.", "known_error": "These weren't themselves checked against measurements. In 356 oxide cells both constants were a median 2% above those of a method in VASP, whose static constant erred by about 25% against measured oxides. That one was 1.6 to 1.8 times too high for five of nine films with much La or Zr, and only 0.4 to 0.6 of the four highest measured constants, those of Nb₂O₅, SrTa₂O₆, LaLuO₃ and a bismuth borate.", "electronic_dielectric_constant": 3.38, "static_dielectric_constant": 17.7, "mean_born_charges_e": {"La": 4.04, "O": -2.11, "Si": 3.13}}, "run_times": ["r²SCAN+rVV10 relaxation, perturbation theory with a field and Allen–Feldman sums in our DFT code (98 atoms): 659 s on 16 vCPUs (AMD EPYC)."]}